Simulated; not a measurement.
{"formula": "In2O(PO4)", "space_group": "P-1", "property": "surface energy and band edges", "of": {"face": "(0 1 -1)", "termination": "O, with O at 0.18 Å and In at 0.47 Å beneath it as cut"}, "method": {"name": "r²SCAN on a slab, with HSE06 for the band edges that are marked so", "program": "dft", "known_error": "In our tests on ten faces, ionisation energies were on average 0.4 eV off in HSE06 and 0.8 in r²SCAN, and up to 1.1 and 1.7 too low (MgO), and seven faces' affinities 0.3 and 0.4 eV off on average, and up to 0.9 and 1.2; the surface energy is untested."}, "notes": ["The band edges are the crystal's own, and leave out the face's states in the gap.", "The cut breaks 21.0 In–O (2.16 to 2.49 Å) bonds per nm², for the two new faces together.", "The slab is bare and stoichiometric. A learned potential (PET-OMat) chose its cut and starting positions, from which r²SCAN relaxed it, with its middle held. A reconstruction may have been missed.", "The remaining notes are on the crystal's structure and ground state.", "The gap in r²SCAN is typically 20 to 30% too narrow, by our tests."], "values": {"surface_energy_J_per_m2": 1.12, "ionisation_energy_eV": 7.41, "electron_affinity_eV": 4.68, "ionisation_energy_hse06_eV": 7.82, "electron_affinity_hse06_eV": 4.47, "gap_at_face_eV": 2.53, "filled_surface_states_above_valence_top_eV": 0.21, "tensile_surface_stress_averaged_over_directions_N_per_m": 0.0, "outer_atoms_move_out_from_slab_middle_A": {"O": 0.01}}, "structure": {"cell": {"a": 5.259, "b": 6.368, "c": 6.832, "alpha": 107.64, "beta": 109.26, "gamma": 95.76}, "sites": [["In", "2i", 0.0693, 0.2878, 0.0127], ["In", "2i", 0.3332, 0.8689, 0.7297], ["P", "2i", 0.334, 0.3195, 0.6042], ["O", "2i", 0.1014, 0.3064, 0.3896], ["O", "2i", 0.2085, 0.1752, 0.7112], ["O", "2i", 0.2559, 0.9865, 0.0359], ["O", "2i", 0.4216, 0.7674, 0.4375], ["O", "2i", 0.4434, 0.5639, 0.7749]], "relaxed_in": "r²SCAN", "starting_structure": "a measured one from the Crystallography Open Database", "slab": {"atoms": 48, "thickness_A": 15.8, "surface_cell": {"a": 5.26, "b": 7.62, "gamma": 108.1}}}, "ground_state": {"method": "r²SCAN", "program": "dft", "energy_above_hull_meV_per_atom": 0, "magnetic_order": "none"}, "notes_on_the_results": {"notes": ["Another cut of this face gives 1.21 J/m²."]}, "run_times": {"this_property": ["The learned potential PET-OMat, first guess at the structure, which DFT may not use (16 atoms): 11 s on 4 vCPUs (AMD EPYC).", "The learned potential PET-OMat, screening and relaxations of candidate slabs, 3 runs (at most 128 atoms): from 2.4 min (1 face) to 15 min (17 faces) on 16 vCPUs (AMD EPYC), summing to 21 min.", "r²SCAN relaxation in a fixed cell, 9 runs (cell with vacuum): from 18 s (32 atoms, 12 k-points, 7 steps) to 61 s (96 atoms, 6 k-points, 6 steps) on 16 vCPUs (AMD EPYC), summing to 4.6 min.", "r²SCAN single point, 12 runs: from 9 s (32 atoms, 12 k-points, cell with vacuum) to 75 s (32 atoms, 88 k-points, cell with vacuum) on 16 vCPUs (AMD EPYC), summing to 6.0 min.", "r²SCAN single point, 5 runs: from 10 s (16 atoms, 64 k-points) to 22 s (32 atoms, 6 k-points, cell with vacuum) on 4 vCPUs (AMD EPYC), summing to 75 s.", "r²SCAN single point with band energies, 3 runs (cell with vacuum): from 35 s (48 atoms, 12 k-points, bands at 29 k-points) to 68 s (96 atoms, 8 k-points, bands at 17 k-points) on 16 vCPUs (AMD EPYC), summing to 2.6 min.", "r²SCAN single point with band energies, 2 runs (16 atoms, bands at 1 k-point): 8 s (36 k-points) and 11 s (48 k-points) on 4 vCPUs (AMD EPYC).", "HSE06 single point with band energies (16 atoms, 48 k-points, bands at 2 k-points): 22 s on 16 vCPUs (AMD EPYC).", "HSE06 single point, 4 runs (cell with vacuum): from 4.8 min (32 atoms, 6 k-points) to 52 min (64 atoms, 4 k-points) on 16 vCPUs (AMD EPYC), summing to 72 min.", "Together these used 28 vCPU-hours.", "These runs were for 4 cuts of its faces together."]}}